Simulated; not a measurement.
{"fragment": "CHNH2", "formula": "CH3N", "face": "Ru(0001)", "about": "Part of a network of reactions for the thermal atomic layer deposition of Ru on itself. The slab was cut from the crystal at rev-vdW-DF2's lattice (a = 2.711, c = 4.276 Å), and is 6.4 Å thick, with its lowest 50% of atoms held. In rev-vdW-DF2's tests of this slab with Cl, CO and an adatom, a finer k-mesh than the energies' moved an energy of adsorption by up to 0.01 eV (0.5%), a wider cell (where the site was the same) by 0.01 eV (0.6%), and more held layers by 0.07 eV (3.3%), where the percentages are of those energies' mean size.", "method": "Plane-wave PAW DFT. rev-vdW-DF2 made the structures and vibrations, from starts that learned potentials proposed, and r²SCAN+rVV10, optB88-vdW and RPBE are single points on those structures. optB88-vdW is close kin to rev-vdW-DF2, so their agreement shows little, and RPBE has no dispersion, so it binds large fragments too weakly. A star marks what is adsorbed. Each fragment is alone in its cell on a clean face, where a film that grows is crowded and rough. Energies are electronic, with no zero-point energy unless they say so. The slab is Ru64, with its lowest 32 atoms held, in a cell of 1.02 nm² by 22.5 Å, with a dipole correction. Its k-mesh is 2×2 shifted for structures and 3×3 shifted for energies, which are extrapolated from a Gaussian smearing of 0.2 eV. Each energy had a search for lower electronic states. rev-vdW-DF2's also tested for a magnet, and the other methods have spin only where it found one. Free molecules and solids were relaxed in rev-vdW-DF2 too, in cells and meshes of their own, and each method has one cutoff for them and the slab. Atoms count as bonded within 1.22 times the sum of their covalent radii plus 0.1 Å, and hollows of different stacking aren't told apart. Wavenumbers are with the slab held still, so by the reduced mass the stretch of a bond to one of its atoms is too low, by up to about half where that atom is much the lighter.", "search": "The learned potential PET-MAD relaxed 40 starts, which were made by docking it at random sites. It then tried 16 changes to the lowest. Another learned potential relaxed 96 more starts. DFT relaxed 4 of the proposed structures.", "known_errors": ["Against 9 binding energies of H, O and small molecules on Ru, Rh and Ir, derived from measurements, the mean absolute error was 0.33 eV (29% of the mean size) in rev-vdW-DF2, 0.49 (43%) in r²SCAN+rVV10, 0.33 (29%) in optB88-vdW and 0.29 (25%) in RPBE. In rev-vdW-DF2, all of them were too strong. RPBE's error is mostly that of NH₃ and two alkanes, which it binds too weakly or not at all. In rev-vdW-DF2, 7 differences between them of over 0.2 eV (0.61 on average) were 25% off, and 100% had the right sign. So rev-vdW-DF2 missed our pass mark (0.2 eV and 25%, with differences under 50% off and 85% right in sign). Trends between faces are barely tested. No measured case had a halogen, a precursor or a large ligand, or was on Mo or a compound.", "A random 75 early fragments were searched again, about three times as hard and from another seed. In rev-vdW-DF2 that found a state over 0.1 eV lower (3% of a mean formation energy) in 6 of them, by at most 0.8 eV. The larger ones among them had had about 50 to 65 starts on PET-MAD, where later ones have 112."], "formation_energy_eV": {"reaction": "CH4(g) + NH3(g) → CHNH2* + 2 H2(g)", "rev-vdW-DF2": 0.44, "r²SCAN+rVV10": 0.52, "optB88-vdW": 0.5, "RPBE": 1.38, "range": "0.94 eV, 132% of their mean size (0.08 eV without RPBE)", "signs": "agree"}, "in_rev-vdW-DF2": {"bonded": "C to 2 Ru; N to 1 Ru", "bonds_to_the_slab_Å": {"C1–Ru(s)": [2.08, 2.08], "N3–Ru(s)": [2.15]}, "own_bonds_Å": {"C1–H2": 1.1, "C1–N3": 1.48, "N3–H4": 1.03, "N3–H5": 1.03}, "bader_charge_e": -0.29, "bader_charges_e": {"C1": -0.08, "H2": 0.04, "N3": -0.99, "H4": 0.38, "H5": 0.38}, "work_function_eV": {"clean": 5.3, "with_it": 4.58}, "d_band_centre_of_the_bonded_atoms_when_clean_eV": -1.46, "largest_move_of_a_slab_atom_Å": 0.09, "wavenumbers_cm-1": "191 204 368 411 503 593 628 908 951 1083 1180 1540 2916 3288 3368", "poses_and_their_eV_above_it_on_the_structures_mesh": [["C to 2 Ru; N to 1 Ru", 0.0], ["C to 3 Ru; H to 1 Ru; N to 1 Ru", 0.07], ["C to 3 Ru; H to 1 Ru; N to 1 Ru", 0.08], ["C to 3 Ru; N to 1 Ru", 0.24]], "structure_Å": "C1 0.00 0.00 1.62; H2 0.00 -0.72 2.46; N3 0.00 1.41 2.06; H4 0.84 1.68 2.59; H5 -0.84 1.68 2.59; Ru(s) -1.37 -0.30 0.08; Ru(s) 1.37 -0.30 0.08; Ru(s) 0.00 2.11 0.03"}, "run_times": ["a search for a fragment's poses with the learned potential PET-MAD (69 atoms): 86 s on 16 vCPUs (AMD EPYC).", "relaxations with a learned potential, and not DFT (69 atoms): 16 s on one shared H100.", "rev-vdW-DF2 relaxation of a slab, 5 runs (64 to 69 atoms): 29 to 119 s each on 16 vCPUs (AMD EPYC).", "rev-vdW-DF2 single point on a slab, with a search for lower electronic states, 4 runs (64 to 69 atoms): 16 to 337 s each on 16 vCPUs (AMD EPYC).", "r²SCAN+rVV10 single point on a slab, with a search for lower electronic states, 2 runs (64 to 69 atoms): 130 to 172 s each on 16 vCPUs (AMD EPYC).", "optB88-vdW single point on a slab, with a search for lower electronic states, 2 runs (64 to 69 atoms): 32 to 56 s each on 16 vCPUs (AMD EPYC).", "RPBE single point on a slab, with a search for lower electronic states, 2 runs (64 to 69 atoms): 24 to 38 s each on 16 vCPUs (AMD EPYC).", "rev-vdW-DF2 force constants of an adsorbate by finite differences in the DFT code (69 atoms): 488 s on 16 vCPUs (AMD EPYC)."]}